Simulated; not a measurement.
{"formula": "Cs2NaCoCl6", "space_group": "Immm", "property": "barrier to an ion's migration", "of": {"ion": "Na", "charge": 1, "mechanism": "vacancy", "path": "the easiest"}, "method": {"name": "r²SCAN+U+rVV10 (U = 2.3 eV on Co) in a supercell, on paths from nudged elastic bands in the learned potential PET-OMat", "program": "The DFT code, with UPET 0.3.1 and ASE 3.30 for the paths", "known_error": ""}, "notes": ["The barrier is the least energy, above the lowest form of one isolated vacancy, at which the hops that were found join into an endless path. The energy to make the vacancy, its binding to other defects, and zero-point motion are left out.", "The supercell has 80 atoms and repeats every 14.4 Å, with the crystal's lattice held. The vacancy is made by removing Na⁺, against a uniform background charge, so no polaron goes with it.", "The potential's own figures come from structures that the learned potential PET-OMat relaxed and DFT didn't. The potential was trained on PBE, and has no notion of charge.", "The search follows a limited number of forms and hops, and can miss a lower path.", "Fixed settings of the search for hops, unless a run says otherwise: BFGS relaxes the defect's forms to 0.015 eV/Å or for 150 steps, whichever comes first. Each hop is first relaxed halfway along, in up to 5 of the roomiest ways past the atoms in between. Only hops that may bear on a barrier, and a few more, get a band, by one of those ways. Another way gets one only if its middle lies below that band's top, so a lower way can be missed. A band starts with 5 to 9 images between its ends, and has springs of 1 eV/Å² and the improved tangent. FIRE moves it to 0.3 eV/Å or for 25 steps, and then, with its top image climbing and looser limits for the others, to 0.04 eV/Å or for 80 steps. A band that passes a resting place is split there. A top image that hasn't settled is then moved on its own, by BFGS. A hop is given up if its ends relax to other places, if over 0.12 eV/Å is left on its top image, or if an atom jumps over 2.2 Å between images. In a larger cell BFGS relaxes each form and saddle to 0.01 eV/Å or for 110 steps, with a saddle kept from moving along its unstable mode, or along its band if none is found. It counts as lost there if its fastest atom's distance to one of its 4 nearest neighbours changes by over 0.3 Å. Any band still running 120 minutes into the search is stopped, and so is any relaxation at 180 minutes.", "Fixed settings of the denser bands in PET-OMat: up to 12 hops that still have no saddle, and may decide the easiest path or the barrier that was asked for, get such bands from two starts, and keep the lower. Those have 7 to 35 images between their ends, whatever number the run has set, and springs of 5 eV/Å². FIRE moves them whole for up to 250 steps, and only then do their top images climb, by BFGS. They are given up 220 minutes into the search, and in this potential the search's other two limits on time are 180 minutes longer than usual.", "Fixed settings of DFT's correction of a hop: it takes up to 10 quasi-Newton steps, which start from the potential's force constants and move no atom over 0.2 Å. They end once the next is predicted to change the energy by under 0.02 eV, or 0.06 after the last that is allowed, and that change is added. A saddle whose first forces reach 0.15 eV/Å (rms) is also tested by a step off it, if any step is left.", "The remaining notes are on the crystal's structure and ground state.", "In our tests on five chlorides and bromides, the gap in r²SCAN with a U was up to 1.5 eV too narrow.", "r²SCAN+U+rVV10 can choose the wrong magnetic order, or give one to a crystal that really has none.", "With a U, an order of the d orbitals can distort a crystal far more than it really does."], "caution": "Some of these results are doubtful; see the notes after them.", "structure": {"cell": {"a": 7.197, "b": 7.238, "c": 10.266}, "sites": [["Cs", "4i", 0, 0, 0.2503], ["Na", "2b", 0, 0.5, 0.5], ["Co", "2d", 0.5, 0, 0.5], ["Cl", "4j", 0.5, 0, 0.2659], ["Cl", "8n", 0.2311, 0.2677, 0]], "relaxed_in": "r²SCAN+U+rVV10 (U = 2.3 eV on Co)", "starting_structure": "a calculated one from the Alexandria database"}, "values": {"barrier_eV": 1.26, "path_crosses_the_crystal": "in the (1 −1 0) plane", "hops_calculated_in_DFT": [{"between": "two Na sites", "length_Å": 7.24, "direction": "along ⟨111⟩", "saddle_above_the_lowest_form_eV": 1.26}, {"between": "two Na sites", "length_Å": 7.24, "direction": "along ⟨1 −1 1⟩", "saddle_above_the_lowest_form_eV": 1.27}, {"between": "two Na sites", "length_Å": 7.2, "direction": "along a", "saddle_above_the_lowest_form_eV": 1.3}, {"between": "two Na sites", "length_Å": 7.24, "direction": "along b", "saddle_above_the_lowest_form_eV": 1.42}], "neighbours_of_the_moving_ion": {"at_the_limiting_saddle": "2 Cl at 2.48 Å, 1 more Cl at 3.03 Å and 2 Cs at 3.06 to 3.50 Å", "nearest_other_atom_there": "Cl at 3.07 Å", "nearest_Cl_there_had_they_not_moved": "1.94 to 2.07 Å", "nearest_Cl_when_it_is_on_its_lattice_site": "6 at 2.74 Å"}, "by_the_learned_potential_alone": {"barrier_without_size_correction_eV": 0.95, "energies_along_the_limiting_hop_without_size_correction_eV": [0.0, 0.26, 0.78, 0.95, 0.86, 0.82, 0.86, 0.95, 0.76, 0.24, 0.0], "limiting_hop_bows_by_Å": 0.5}}, "ground_state": {"method": "r²SCAN+U+rVV10", "program": "dft", "energy_above_hull_meV_per_atom": 31, "magnetic_order": "antiferromagnetic"}, "notes_on_the_results": {"notes": ["Those differ slightly, which adds to the error of any difference between the runs, and can by itself fail a check.", "The barrier isn't corrected for the strain between the defect and its periodic copies, which is often worth 0.1 eV. The potential's correction, from a cell of 320 atoms (20.4 Å), wasn't applied, since the potential misses r²SCAN+U+rVV10's energy for a form or saddle here by over 0.2 eV. With the larger cell's energies, the potential's own barrier would go from 0.95 to 0.89 eV. No elastic band was run there, and its forms and saddles were only relaxed again, so one of them may have turned into another.", "In the potential, and before any correction for the cell's size, the limiting hop has a resting place on the way, 0.13 eV below the saddle.", "The supercell's net moment is 0.0 μB with the vacancy at rest, and 0.0 at the saddle. Each was started from one pattern of spins, and other states of the spins or orbitals, which weren't searched, could shift the barrier.", "On the potential's vacancy and saddle, r²SCAN+U+rVV10 found forces of 0.11 eV/Å (rms). Relaxing them in r²SCAN+U+rVV10 moved atoms by up to 0.11 Å. That took 1 step for the vacancy and 2 steps for the saddle.", "Of 7 candidate hops, the potential has a finished band for each. With no correction for the cell's size, it has the limiting hop's top at 0.95 eV. The lowest hops that this calculation left to the potential are one of 10.21 Å along [1 −1 0], with its top at 1.68 eV by a path that bows 3.6 Å; one of 10.27 Å along c, at 1.69 eV by a path that bows 3.6 Å; one of 10.20 Å along [110], at 1.71 eV by a path that bows 3.7 Å.", "Joining hops into one network in all three directions takes 1.27 eV, by a calculation that rests partly on structures which only the potential relaxed.", "To the potential this lattice is squeezed, with a mean pressure of 0.7 GPa, which can shift its own values. PET-OMat takes no spins as input, and learned mostly from parallel ones.", "In the supercell the potential has 0.95 eV for the saddle that limits its own easiest path, and on the same structures, with no atom moved, a second potential, MACE-MPA-0, has 1.02 eV.", "The remaining notes are on the crystal's structure and ground state.", "The crystal's structure is within 0.1 Å of space group Fm-3m.", "The crystal's relaxation began in space group Fm-3m with 10 atoms in the primitive cell, and didn't keep that symmetry."]}, "run_times": {"this_property": ["The learned potential PET-OMat, relaxations and nudged elastic bands for a vacancy's hops, then single points of the smaller cell in MACE-MPA-0 (79 atoms, at least 7 paths, minima and saddles relaxed again with 319 atoms): 11 min on 16 vCPUs (Intel Xeon).", "The learned potential PET-OMat, finite-difference Hessian to precondition DFT's steps, 5 runs (79 atoms): 43 to 68 s each on 4 vCPUs, summing to 4.8 min.", "r²SCAN+U+rVV10 single point, 9 runs (79 atoms, 1 k-point, spin-polarised, charged cell): 1.8 to 6.2 min each on 16 vCPUs, summing to 38 min.", "r²SCAN+U+rVV10 single point, 4 runs (79 atoms, 1 k-point, spin-polarised, charged cell): 15 to 46 min each on 16 vCPUs, summing to 1.8 h.", "Together these used 42 vCPU-hours."]}}